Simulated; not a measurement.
{"formula": "La4CS3", "space_group": "P2/c", "property": "band gap", "method": {"name": "HSE06, without phonons or spin–orbit coupling", "program": "dft", "known_error": "In our tests HSE06 closed several narrow gaps, of up to 0.3 eV, and an optical one of 0.75 eV. A zero can also be false where the real crystal has a lower symmetry."}, "notes": ["The calculation keeps the crystal's symmetry, so it could miss a gap that needs orbitals or charges to order, or atoms to pair."], "structure": {"cell": {"a": 7.181, "b": 8.259, "c": 7.063, "beta": 109.5}, "sites": [["La", "4g", 0.2234, 0.1112, 0.0032], ["La", "4g", 0.2348, 0.3554, 0.4808], ["C", "2e", 0, 0.1322, 0.25], ["S", "2e", 0, 0.6246, 0.25], ["S", "2f", 0.5, 0.3759, 0.25], ["S", "2f", 0.5, 0.8742, 0.25]], "relaxed_in": "r²SCAN", "starting_structure": "a calculated one from the Alexandria database"}, "values": {"band_gap_eV": 0.0}, "ground_state": {"method": "r²SCAN", "program": "dft", "energy_above_hull_meV_per_atom": 4, "band_gap_eV": 0.0, "magnetic_order": "none"}, "run_times": {"this_property": ["HSE06 single point with band energies (16 atoms, 40 k-points, bands at 9 k-points): 28 s on 32 vCPUs (AMD EPYC)."]}}